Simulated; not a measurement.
{"formula": "TaNb5Mo4", "space_group": "P4/mmm", "property": "plasma frequency and Fermi velocity", "method": {"name": "r²SCAN", "program": "The DFT code and BoltzTraP2 26.3.1", "known_error": "In our tests on 28 metals, its plasma frequencies missed the measured ones by 13% in the median and were mostly too high, most of all in the magnets Fe and FeSn, at 1.7 and 2.6 times the measured."}, "notes": ["BoltzTraP2 interpolated the bands from 5220 irreducible k-points. The sums over the Fermi surface are at 300 K, without spin–orbit coupling. The plasma frequency is Drude's, unscreened. All electrons are taken to have one mean free path λ, which isn't calculated. Correlations that make electrons heavier are left out."], "values": {"plasma_frequency_eV": 7.13, "rms_fermi_velocity_1e5_m_per_s": 6.6, "resistivity_times_mean_free_path_1e-16_ohm_m2": 7.04, "lowest_plasma_frequency_eV": 6.11, "highest_plasma_frequency_eV": 7.59, "resistivity_times_mean_free_path_along_best_axis_1e-16_ohm_m2": 6.15, "resistivity_times_mean_free_path_along_worst_axis_1e-16_ohm_m2": 9.91}, "structure": {"cell": {"a": 3.231, "c": 16.216}, "sites": [["Ta", "1a", 0, 0, 0], ["Nb", "1d", 0.5, 0.5, 0.5], ["Nb", "2h", 0.5, 0.5, 0.1061], ["Nb", "2h", 0.5, 0.5, 0.3028], ["Mo", "2g", 0, 0, 0.2022], ["Mo", "2g", 0, 0, 0.401]], "relaxed_in": "r²SCAN", "starting_structure": "a calculated one from the Alexandria database"}, "ground_state": {"method": "r²SCAN", "program": "dft", "energy_above_hull_meV_per_atom": 23, "magnetic_order": "none"}, "notes_on_the_results": {"notes": ["The plasma frequency is 7.59 eV in the ab plane and 6.11 along c, with a root mean square of 7.13. On their own k-mesh, these sums have 0.76 states per eV and atom at the Fermi level.", "The resistivity times λ is 6.15 × 10⁻¹⁶ Ω m² in the ab plane and 9.91 along c, with a harmonic mean of 7.04."]}, "run_times": {"this_property": ["r²SCAN single point with band energies (10 atoms, 288 k-points, bands at 56 k-points): 17 s on 4 vCPUs (AMD EPYC).", "r²SCAN single point with band energies, 14 runs (10 atoms, 288 k-points): from 11 s (bands at 132 k-points) to 28 s (bands at 1,305 k-points) on 16 vCPUs (AMD EPYC), summing to 4.9 min.", "BoltzTraP2, band interpolation and Boltzmann transport, 5 runs (10 atoms, 15 bands): from 14 s (56 irreducible k-points) to 43 s (1,965 irreducible k-points) on 4 vCPUs (AMD EPYC), summing to 1.8 min.", "BoltzTraP2, band interpolation and Boltzmann transport (10 atoms, 15 bands, 5,220 irreducible k-points): 2.9 min on 32 vCPUs (AMD EPYC).", "Together these used 3.0 vCPU-hours."]}}